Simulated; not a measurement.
{"material": "TiN(001) on YF₃(111) (β-YF₃ structure)", "family": "metal films on oxides and halides", "design": {"metal": "TiN(001)", "substrate": "YF3(111)"}, "interface": "TiN(001) on YF₃(111) (β-YF₃ structure)", "metal_structure": "rock salt", "model": "A clean film on a clean face, at 0 K. It is strained to a common cell with at least six of its atoms to a layer, and never to a smaller one or a multiple of that, even where the two lattices match, so it usually meets the face at many different sites. The work of adhesion is the work to part them, or twice the metal's surface energy if that is less. The contact angle follows from it by the Young–Dupré equation.", "method": "r²SCAN+rVV10 with PAW at 450 eV, in the DFT code. The learned potential PET-MAD searched for the face's reconstruction and the film's placing, and DFT relaxed the lowest that it found, with the ceramic's lower half held and the film's outer layers rigid. There is no dipole correction. Each material's crystal and surface energy, and an insulator's band edges, were calculated once beforehand, and aren't among this design's timed runs.", "check_against_measurements": {"summary": "The work of adhesion was compared with published wetting, mostly read at second hand (Harding 1970, Ogino 1973, Li 1992, Gladkikh 2015, and others). Nearly all is of liquid drops, whose works were divided by 0.78, the median ratio of the liquids' measured tensions to the calculated surface energies. On 46 pairs, changes were 0.73 J/m² off, against 0.84 for predicting none, but changes of substrate alone were no better than predicting none, and Fe, Co and Ni on silica came out about 1 J/m² too low. So the least change is supported only for a change of metal. A single contact angle, fitted to all pairs, does better, at 0.60. Pairs that reacted in the laboratory were left out, though some are allowed here, such as Ti on MgO. The angle was not scored, and the height and the barrier are unchecked. Three pairs that were found later, on Y₂O₃ and BaTiO₃, were missed by 0.4 to 0.6 J/m², and leave those figures nearly as they are. Only 16 of the listed crystals were compared, so the rest are unchecked, as are films of Sb, Bi and compounds.", "properties": {"work of adhesion": {"bar": "missed, with an error in a change of 0.73 J/m² where at most 0.45 was allowed, and 73% of signs right where 80% were needed", "least_change_taken_as_resolved": "0.8 J/m²"}}, "failed": {"a work of adhesion's change between two substrates": "an error in a change of 0.68 J/m², against a bar of 0.45 and 0.60 for predicting no change"}}, "warnings": ["The film is perfectly ordered, and none of its elements is let gather at a face. Its contact angle is only formal."], "work_of_adhesion_J_per_m2": 0.92, "work_to_part_J_per_m2": 0.92, "work_to_part_before_sides_relax_J_per_m2": 1.39, "work_to_part_by_PET_MAD_J_per_m2": 0.71, "given_back_as_sides_relax_J_per_m2": {"film": 0.11, "ceramic": 0.36}, "contact_angle_degrees": 119, "metal_surface_energy_J_per_m2": 1.78, "ceramic_surface_energy_mean_of_both_faces_J_per_m2": 0.97, "first_layer_above_highest_ceramic_atom_angstrom": 1.97, "first_layer_to_nearest_ceramic_atom": {"N–F": {"least_angstrom": 2.59, "mean_angstrom": 2.79, "film_atoms": 13, "film_atoms_near_the_least": 11, "near_means_within_angstrom": 0.35}, "N–Y": {"least_angstrom": 2.3, "mean_angstrom": 3.39, "film_atoms": 13, "film_atoms_near_the_least": 2, "near_means_within_angstrom": 0.35}, "Ti–F": {"least_angstrom": 2.09, "mean_angstrom": 2.38, "film_atoms": 13, "film_atoms_near_the_least": 9, "near_means_within_angstrom": 0.35}, "Ti–Y": {"least_angstrom": 3.21, "mean_angstrom": 3.55, "film_atoms": 13, "film_atoms_near_the_least": 7, "near_means_within_angstrom": 0.35}}, "in_the_top_angstrom_of_a_cell_of_the_bare_face": "4 F", "area_angstrom2": 119.0, "film_principal_strains": [0.0399, -0.0134], "angle_as_laid_between_film_shortest_in_plane_bond_and_face_shortest_repeat_degrees": 7.8, "k_mesh": [3, 2, 1], "electron_barrier_with_HSE06_edges_eV": 2.52, "ceramic_HSE06_gap_on_its_mesh_eV": 10.32, "barrier_range_over_the_middle_atoms_eV": 1.44, "barrier_definition": "The bulk's HSE06 conduction edge, lined up on the electrostatic potential at the slab's middle atoms, less the slab's r²SCAN+rVV10 Fermi level. The range is the span of those atoms' line-ups. That span is between single sites of a thin, relaxed slab, and isn't the mean's error. In 173 test designs the innermost atoms alone moved the mean by at most about 0.25 eV.", "bulk_HSE06_and_r2SCAN_edges_seconds_on_16_CPUs": 31, "crystals": ["YF₃ is indexed in Pnma, with a = 6.364 Å, b = 6.838 Å, c = 4.347 Å, as DFT relaxed it. It started from the Crystallography Open Database's entry 4124705, which PET-MAD relaxed first."], "structure_relaxed_by_PET_MAD": {"cell_angstrom": [[-5.256, 7.723, 0.0], [-10.159, -7.723, 0.0], [0.0, 0.0, 28.528]], "elements": ["F", "F", "F", "F", "F", "F", "F", "F", "Y", "Y", "F", "F", "F", "F", "Y", "Y", "Y", "Y", "F", "F", "F", "F", "Y", "Y", "F", "F", "F", "F", "F", "F", "F", "F", "F", "F", "F", "F", "F", "F", "F", "F", "Y", "Y", "F", "F", "F", "F", "Y", "Y", "Y", "Y", "F", "F", "F", "F", "Y", "Y", "F", "F", "F", "F", "F", "F", "F", "F", "F", "F", "F", "F", "F", "F", "F", "F", "Y", "Y", "F", "F", "F", "F", "Y", "Y", "Y", "Y", "F", "F", "F", "F", "Y", "Y", "F", "F", "F", "F", "F", "F", "F", "F", "Ti", "Ti", "Ti", "Ti", "Ti", "Ti", "Ti", "Ti", "Ti", "Ti", "Ti", "Ti", "Ti", "N", "N", "N", "N", "N", "N", "N", "N", "N", "N", "N", "N", "N", "Ti", "Ti", "Ti", "Ti", "Ti", "Ti", "Ti", "Ti", "Ti", "Ti", "Ti", "Ti", "Ti", "N", "N", "N", "N", "N", "N", "N", "N", "N", "N", "N", "N", "N", "Ti", "Ti", "Ti", "Ti", "Ti", "Ti", "Ti", "Ti", "Ti", "Ti", "Ti", "Ti", "Ti", "N", "N", "N", "N", "N", "N", "N", "N", "N", "N", "N", "N", "N", "Ti", "Ti", "Ti", "Ti", "Ti", "Ti", "Ti", "Ti", "Ti", "Ti", "Ti", "Ti", "Ti", "N", "N", "N", "N", "N", "N", "N", "N", "N", "N", "N", "N", "N"], "positions_angstrom": [[-11.146, -0.928, 5.5], [-3.438, -0.928, 5.5], [-6.653, 1.328, 5.818], [-9.105, -6.395, 5.818], [-11.129, -4.061, 6.091], [-8.677, 3.662, 6.091], [-13.343, -2.385, 6.112], [-5.636, -2.385, 6.112], [-13.104, -0.273, 6.529], [-5.397, -0.273, 6.529], [-5.092, 3.462, 6.693], [-7.544, -4.262, 6.693], [-3.566, 1.261, 6.56], [-11.274, 1.261, 6.56], [-9.705, -0.399, 7.004], [-1.998, -0.399, 7.004], [-2.931, 3.373, 7.166], [-10.638, 3.373, 7.166], [-1.232, 1.601, 7.388], [-8.939, 1.601, 7.388], [-5.026, 6.955, 7.369], [-7.478, -0.768, 7.369], [-9.539, -4.764, 7.475], [-7.087, 2.959, 7.475], [-9.298, -2.45, 7.773], [-6.847, 5.274, 7.773], [-11.646, -0.984, 8.098], [-3.938, -0.984, 8.098], [-5.696, 1.221, 8.188], [-13.403, 1.221, 8.188], [-11.407, -3.741, 8.595], [-8.955, 3.982, 8.595], [-3.597, 4.926, 8.676], [-6.049, -2.798, 8.676], [-9.341, -0.24, 9.17], [-1.634, -0.24, 9.17], [-3.288, 2.166, 9.217], [-10.995, 2.166, 9.217], [-5.745, 3.548, 9.325], [-8.196, -4.175, 9.325], [-5.464, 5.787, 9.659], [-7.916, -1.936, 9.659], [-10.079, -5.864, 9.786], [-7.628, 1.859, 9.786], [-13.772, -0.612, 9.885], [-6.065, -0.612, 9.885], [-12.077, -2.146, 10.058], [-4.37, -2.146, 10.058], [-5.467, 1.555, 10.381], [-13.149, 1.544, 10.374], [-11.414, 0.047, 10.662], [-3.796, 0.032, 10.526], [-9.894, -2.496, 10.677], [-7.448, 5.321, 10.701], [-1.878, 1.381, 10.669], [-9.569, 1.447, 10.732], [-11.858, -4.136, 11.065], [-9.298, 3.615, 11.251], [-4.041, 4.963, 11.303], [-6.572, -2.744, 11.411], [-8.357, -0.336, 11.458], [-5.526, 7.409, 11.232], [-3.858, 2.079, 11.993], [-11.394, 2.16, 11.958], [-6.217, 3.139, 12.024], [-8.528, -4.643, 11.921], [-11.746, -1.79, 12.328], [-4.161, -1.787, 12.408], [-5.86, 0.375, 12.382], [-13.506, 0.427, 12.654], [-10.683, -5.837, 12.523], [-8.411, 1.8, 12.915], [-10.474, -3.647, 12.83], [-8.067, 4.219, 13.07], [-2.242, 0.042, 12.468], [-9.813, -0.157, 14.365], [-8.702, -2.297, 13.076], [-6.111, 5.579, 12.997], [-4.471, 3.951, 13.27], [-6.992, -4.061, 13.456], [-7.728, -0.313, 13.594], [-5.416, 7.62, 13.386], [-14.048, -1.556, 14.243], [-6.89, -2.149, 14.593], [-12.535, -4.077, 13.494], [-10.08, 3.758, 14.047], [-11.992, -0.522, 14.149], [-3.902, 0.163, 13.812], [-4.085, 2.221, 14.615], [-12.099, 1.636, 14.561], [-6.34, 3.784, 14.585], [-9.111, -4.502, 14.467], [-11.179, -2.512, 14.669], [-3.058, -1.738, 14.617], [-5.872, 0.222, 14.762], [-17.038, 0.757, 14.709], [-19.042, 2.522, 16.767], [-16.613, 0.769, 16.759], [-14.269, -1.081, 16.792], [-17.0, 4.888, 16.744], [-21.004, 0.16, 16.838], [-18.55, -1.644, 16.782], [-16.2, -3.459, 16.77], [-22.838, -2.224, 16.792], [-20.443, -3.994, 16.831], [-23.364, 1.954, 16.893], [-14.651, 3.132, 16.722], [-22.405, -6.298, 16.765], [-25.228, -0.41, 16.794], [-16.83, 2.847, 16.664], [-14.46, 1.026, 16.572], [-12.034, -0.697, 16.532], [-24.995, -2.502, 16.721], [-18.841, 0.428, 16.647], [-16.366, -1.342, 16.634], [-19.252, 4.581, 16.622], [-20.688, -1.92, 16.743], [-18.337, -3.726, 16.707], [-21.224, 2.219, 16.785], [-22.608, -4.263, 16.647], [-20.234, -6.054, 16.709], [-23.145, -0.126, 16.63], [-19.226, 4.605, 18.79], [-16.836, 2.837, 18.796], [-14.434, 1.044, 18.763], [-12.048, -0.721, 18.752], [-21.155, 2.24, 18.857], [-18.788, 0.448, 18.805], [-16.373, -1.324, 18.798], [-23.136, -0.159, 18.823], [-20.699, -1.909, 18.842], [-18.309, -3.681, 18.846], [-25.049, -2.519, 18.812], [-22.671, -4.304, 18.809], [-20.302, -6.096, 18.833], [-19.002, 2.53, 18.789], [-16.609, 0.753, 18.789], [-14.21, -1.038, 18.785], [-17.058, 4.916, 18.774], [-20.958, 0.157, 18.836], [-18.539, -1.619, 18.807], [-16.146, -3.406, 18.796], [-22.875, -2.224, 18.807], [-20.485, -4.001, 18.808], [-23.356, 1.939, 18.835], [-14.667, 3.123, 18.771], [-22.438, -6.376, 18.793], [-25.291, -0.441, 18.8], [-19.005, 2.535, 20.916], [-16.607, 0.752, 20.916], [-14.208, -1.03, 20.916], [-17.065, 4.911, 20.916], [-20.945, 0.158, 20.916], [-18.547, -1.624, 20.916], [-16.148, -3.406, 20.916], [-22.885, -2.218, 20.916], [-20.487, -4.0, 20.916], [-23.344, 1.941, 20.916], [-14.667, 3.129, 20.916], [-22.427, -6.377, 20.916], [-25.284, -0.436, 20.916], [-16.836, 2.832, 20.916], [-14.438, 1.05, 20.916], [-12.039, -0.733, 20.916], [-25.055, -2.515, 20.916], [-18.776, 0.456, 20.916], [-16.378, -1.327, 20.916], [-19.235, 4.614, 20.916], [-20.716, -1.921, 20.916], [-18.318, -3.703, 20.916], [-21.175, 2.238, 20.916], [-22.656, -4.297, 20.916], [-20.258, -6.08, 20.916], [-23.115, -0.139, 20.916], [-19.234, 4.614, 23.028], [-16.836, 2.832, 23.028], [-14.438, 1.05, 23.028], [-12.039, -0.733, 23.028], [-21.175, 2.238, 23.028], [-18.776, 0.455, 23.028], [-16.378, -1.327, 23.028], [-23.115, -0.139, 23.028], [-20.716, -1.921, 23.028], [-18.318, -3.703, 23.028], [-25.055, -2.515, 23.028], [-22.656, -4.297, 23.028], [-20.258, -6.08, 23.028], [-19.005, 2.535, 23.028], [-16.607, 0.752, 23.028], [-14.208, -1.03, 23.028], [-17.065, 4.911, 23.028], [-20.945, 0.158, 23.028], [-18.547, -1.624, 23.028], [-16.148, -3.406, 23.028], [-22.885, -2.218, 23.028], [-20.487, -4.0, 23.028], [-23.344, 1.941, 23.028], [-14.667, 3.129, 23.028], [-22.427, -6.377, 23.028], [-25.284, -0.436, 23.028]]}, "structure_relaxed_by_DFT": {"cell_angstrom": [[-5.256, 7.723, 0.0], [-10.159, -7.723, 0.0], [0.0, 0.0, 28.528]], "elements": ["F", "F", "F", "F", "F", "F", "F", "F", "Y", "Y", "F", "F", "F", "F", "Y", "Y", "Y", "Y", "F", "F", "F", "F", "Y", "Y", "F", "F", "F", "F", "F", "F", "F", "F", "F", "F", "F", "F", "F", "F", "F", "F", "Y", "Y", "F", "F", "F", "F", "Y", "Y", "Y", "Y", "F", "F", "F", "F", "Y", "Y", "F", "F", "F", "F", "F", "F", "F", "F", "F", "F", "F", "F", "F", "F", "F", "F", "Y", "Y", "F", "F", "F", "F", "Y", "Y", "Y", "Y", "F", "F", "F", "F", "Y", "Y", "F", "F", "F", "F", "F", "F", "F", "F", "Ti", "Ti", "Ti", "Ti", "Ti", "Ti", "Ti", "Ti", "Ti", "Ti", "Ti", "Ti", "Ti", "N", "N", "N", "N", "N", "N", "N", "N", "N", "N", "N", "N", "N", "Ti", "Ti", "Ti", "Ti", "Ti", "Ti", "Ti", "Ti", "Ti", "Ti", "Ti", "Ti", "Ti", "N", "N", "N", "N", "N", "N", "N", "N", "N", "N", "N", "N", "N", "Ti", "Ti", "Ti", "Ti", "Ti", "Ti", "Ti", "Ti", "Ti", "Ti", "Ti", "Ti", "Ti", "N", "N", "N", "N", "N", "N", "N", "N", "N", "N", "N", "N", "N", "Ti", "Ti", "Ti", "Ti", "Ti", "Ti", "Ti", "Ti", "Ti", "Ti", "Ti", "Ti", "Ti", "N", "N", "N", "N", "N", "N", "N", "N", "N", "N", "N", "N", "N"], "positions_angstrom": [[-11.146, -0.928, 5.5], [-3.438, -0.928, 5.5], [-6.653, 1.328, 5.818], [-9.105, -6.395, 5.818], [-11.129, -4.061, 6.091], [-8.677, 3.662, 6.091], [-13.343, -2.385, 6.112], [-5.636, -2.385, 6.112], [-13.104, -0.273, 6.529], [-5.397, -0.273, 6.529], [-5.092, 3.462, 6.693], [-7.544, -4.262, 6.693], [-3.566, 1.261, 6.56], [-11.274, 1.261, 6.56], [-9.705, -0.399, 7.004], [-1.998, -0.399, 7.004], [-2.931, 3.373, 7.166], [-10.638, 3.373, 7.166], [-1.232, 1.601, 7.388], [-8.939, 1.601, 7.388], [-5.026, 6.955, 7.369], [-7.478, -0.768, 7.369], [-9.539, -4.764, 7.475], [-7.087, 2.959, 7.475], [-9.298, -2.45, 7.773], [-6.847, 5.274, 7.773], [-11.646, -0.984, 8.098], [-3.938, -0.984, 8.098], [-5.696, 1.221, 8.188], [-13.403, 1.221, 8.188], [-11.407, -3.741, 8.595], [-8.955, 3.982, 8.595], [-3.597, 4.926, 8.676], [-6.049, -2.798, 8.676], [-9.341, -0.24, 9.17], [-1.634, -0.24, 9.17], [-3.288, 2.166, 9.217], [-10.995, 2.166, 9.217], [-5.745, 3.548, 9.325], [-8.196, -4.175, 9.325], [-5.464, 5.787, 9.659], [-7.916, -1.936, 9.659], [-10.079, -5.864, 9.786], [-7.628, 1.859, 9.786], [-13.772, -0.612, 9.885], [-6.065, -0.612, 9.885], [-12.077, -2.146, 10.058], [-4.37, -2.146, 10.058], [-5.478, 1.54, 10.43], [-13.139, 1.545, 10.413], [-11.415, 0.046, 10.623], [-3.793, 0.028, 10.483], [-9.896, -2.498, 10.613], [-7.45, 5.33, 10.583], [-1.907, 1.366, 10.71], [-9.562, 1.428, 10.784], [-11.836, -4.142, 11.011], [-9.285, 3.602, 11.208], [-4.029, 4.98, 11.254], [-6.562, -2.753, 11.306], [-8.388, -0.371, 11.446], [-5.562, 7.403, 11.202], [-3.853, 2.155, 11.878], [-11.402, 2.176, 11.922], [-6.239, 3.163, 11.974], [-8.516, -4.635, 11.901], [-11.745, -1.807, 12.269], [-4.134, -1.84, 12.366], [-5.957, 0.425, 12.305], [-13.517, 0.418, 12.561], [-10.667, -5.86, 12.475], [-8.444, 1.795, 12.853], [-10.464, -3.657, 12.792], [-8.09, 4.179, 13.08], [-2.284, 0.054, 12.486], [-9.834, -0.185, 14.24], [-8.69, -2.332, 13.061], [-6.129, 5.576, 12.918], [-4.473, 3.955, 13.23], [-7.022, -4.105, 13.532], [-7.711, -0.308, 13.636], [-5.392, 7.59, 13.363], [-14.04, -1.642, 14.088], [-6.808, -2.155, 14.482], [-12.533, -4.093, 13.405], [-10.095, 3.714, 14.062], [-12.003, -0.577, 14.158], [-3.75, 0.148, 14.079], [-4.076, 2.254, 14.537], [-12.103, 1.591, 14.463], [-6.336, 3.761, 14.503], [-9.146, -4.552, 14.4], [-11.151, -2.56, 14.581], [-2.97, -1.84, 14.565], [-5.813, 0.2, 14.662], [-16.969, 0.807, 14.638], [-19.051, 2.502, 16.685], [-16.559, 0.758, 16.689], [-14.281, -1.138, 16.701], [-16.986, 4.829, 16.662], [-21.042, 0.106, 16.755], [-18.514, -1.715, 16.718], [-16.204, -3.498, 16.692], [-22.866, -2.261, 16.695], [-20.434, -4.029, 16.714], [-23.36, 1.921, 16.778], [-14.657, 3.088, 16.644], [-22.416, -6.329, 16.676], [-25.222, -0.446, 16.694], [-16.827, 2.802, 16.6], [-14.45, 0.988, 16.488], [-12.031, -0.745, 16.45], [-25.002, -2.536, 16.652], [-18.858, 0.37, 16.493], [-16.366, -1.38, 16.569], [-19.254, 4.545, 16.541], [-20.688, -1.959, 16.675], [-18.329, -3.772, 16.614], [-21.214, 2.178, 16.712], [-22.609, -4.293, 16.518], [-20.252, -6.102, 16.633], [-23.15, -0.166, 16.469], [-19.22, 4.559, 18.693], [-16.838, 2.79, 18.709], [-14.411, 1.008, 18.669], [-12.043, -0.759, 18.636], [-21.146, 2.194, 18.762], [-18.796, 0.4, 18.676], [-16.378, -1.361, 18.711], [-23.118, -0.195, 18.703], [-20.7, -1.953, 18.745], [-18.321, -3.725, 18.746], [-25.055, -2.558, 18.724], [-22.653, -4.34, 18.69], [-20.303, -6.131, 18.739], [-19.001, 2.485, 18.703], [-16.602, 0.712, 18.706], [-14.213, -1.077, 18.691], [-17.057, 4.872, 18.688], [-20.952, 0.116, 18.749], [-18.54, -1.66, 18.73], [-16.147, -3.449, 18.71], [-22.882, -2.266, 18.708], [-20.485, -4.04, 18.709], [-23.354, 1.9, 18.724], [-14.665, 3.088, 18.687], [-22.432, -6.413, 18.709], [-25.283, -0.477, 18.702], [-19.005, 2.494, 20.82], [-16.606, 0.711, 20.82], [-14.208, -1.071, 20.82], [-17.065, 4.87, 20.82], [-20.945, 0.117, 20.82], [-18.546, -1.665, 20.82], [-16.148, -3.447, 20.82], [-22.885, -2.259, 20.82], [-20.487, -4.041, 20.82], [-23.344, 1.9, 20.82], [-14.666, 3.088, 20.82], [-22.427, -6.418, 20.82], [-25.284, -0.477, 20.82], [-16.836, 2.791, 20.82], [-14.437, 1.008, 20.82], [-12.039, -0.774, 20.82], [-25.054, -2.556, 20.82], [-18.776, 0.414, 20.82], [-16.377, -1.368, 20.82], [-19.234, 4.573, 20.82], [-20.716, -1.962, 20.82], [-18.317, -3.744, 20.82], [-21.174, 2.197, 20.82], [-22.656, -4.338, 20.82], [-20.257, -6.121, 20.82], [-23.114, -0.18, 20.82], [-19.234, 4.573, 22.933], [-16.836, 2.791, 22.933], [-14.437, 1.008, 22.933], [-12.039, -0.774, 22.933], [-21.174, 2.197, 22.933], [-18.776, 0.414, 22.933], [-16.377, -1.368, 22.933], [-23.114, -0.18, 22.933], [-20.716, -1.962, 22.933], [-18.317, -3.744, 22.933], [-25.054, -2.556, 22.933], [-22.656, -4.338, 22.933], [-20.257, -6.121, 22.933], [-19.005, 2.494, 22.933], [-16.606, 0.711, 22.933], [-14.208, -1.071, 22.933], [-17.065, 4.87, 22.933], [-20.945, 0.117, 22.933], [-18.546, -1.665, 22.933], [-16.148, -3.447, 22.933], [-22.885, -2.259, 22.933], [-20.487, -4.041, 22.933], [-23.344, 1.9, 22.933], [-14.666, 3.088, 22.933], [-22.427, -6.418, 22.933], [-25.284, -0.477, 22.933]]}, "notes_on_the_results": {"warnings": ["In every placing that PET-MAD tried, some atom left its layer, so this interface is not abrupt."]}, "run_times": ["search of a film's placings with PET-MAD (200 atoms): 289 s on 16 vCPUs (AMD EPYC).", "r²SCAN+rVV10 relaxation of a slab, 5 runs (96 to 200 atoms): 51 to 915 s each on 16 vCPUs (AMD EPYC).", "r²SCAN+rVV10 levels of a slab (200 atoms): 136 s on 16 vCPUs (AMD EPYC)."]}